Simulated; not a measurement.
{"series": "Guests making the same hops into vacancies of amorphous Ta₇₅Si₂₅, in which only the guest changes", "guest": "B", "host": "amorphous Ta₇₅Si₂₅", "what": "One B atom on a site of Ta, hopping into a vacancy of that site's element beside it. A real glass needn't diffuse by vacancies, which can close up, above all when it's warm.", "method": "Plane-wave PAW DFT in our DFT code, in neutral cells at the host's own lattice, with a Gaussian smearing of 0.1 eV and no vibrational terms. r²SCAN relaxed the atoms to about 0.025 eV/Å, and ran climbing-image elastic bands to 0.06, at the one k-point (¼, ¼, ¼) and without the program's default test that a top has only one unstable direction. Its energies are single points with a search for lower electronic states, on a shifted 2×2×2 mesh, with a smooth cutoff centred on 510 eV, and are extrapolated to no smearing. PBEsol and RPBE have the same structures, scaled to the host's volume in that functional, with no relaxation or search of their own, so a very low barrier can come out negative. They start from r²SCAN's state, or for a foreign guest from V to Ni afresh, with a moment on it.", "search": "The learned potential PET-MAD-S 1.6 tried 24 random vacancies, each with up to three of its nearest like atoms. 19 stayed open at both ends of a hop with a barrier, and each took its easiest such hop. r²SCAN ran 12 of them for the host's own atom, and these are among those that it confirmed. So they aren't a fair sample of all its sites, and probably favour that atom over a guest. A guest starts from that atom's band. The potential also relaxed three bowed paths for it, and r²SCAN ran the lowest that went another way, if that was about as low. Other neighbours' hops, and the vacancy's way back round the guest, weren't tried.", "definitions": "The substitution energy is that of exchanging a host atom for the guest, with both elements as reservoirs. It and the binding count from any lower state to which the host relaxed once its atom was put back (host_settled_by_eV). A vacancy's formation energy is against its own element too. The binding is positive where the guest makes the vacancy cheaper to form. The barrier is the path's top over its start. The activation over the host's own atom is the guest's barrier, less that atom's on the same hop and less the binding. An element's reference is its crystal, relaxed in each functional: α-rhombohedral B; body-centred cubic Ta. A rate is (kT/h) exp(−barrier/kT), with that prefactor assumed, for a guest that is already at the start. It ignores the hop back, and so is no rate of diffusion. Neighbours lie within 0.45 Å of the sum of the two covalent radii. Charges and volumes are Bader's, and are null where the program warned of unstable basins at or beside the guest, and for Be, whose charges proved erratic. Moments are Hirshfeld's, and in a host that is otherwise no magnet a small one on the cell alone may be an artefact. atoms_near lists those within 3.6 Å of the guest, by their x, y and z from it in Å. band is at the one k-point, and gives each image's distance of the guest from its start in Å, and its energy in eV. Of the other bands, an unfinished one was usually stopped as too high, so its top is no saddle, and one to no well ends under 0.05 eV below its top. band's_warnings are the program's own codes. estimated_change_at_a_relaxed_volume_eV comes from the pressures and the bulk modulus, and isn't included in any value.", "lab_check": "This sort of host hasn't been checked. In metallic glasses, changes between guests in the main method's mean activation over the host's own atom missed those in measured activation energies of diffusion by 105% of their size.", "known_errors": "Sites differ, and one guest's barriers in one host scatter by a median 60% of their mean. A missed path leaves a barrier too high. Twice as many bowed paths from another seed moved 48 barriers by a mean of 0.000 eV (0.0% of their mean size). Going from the one k-point to the mesh moved 1309 barriers of voids and vacancies by a mean of 0.05 eV (5% of their mean size), and a 3×3×3 mesh then moved 16 voids' barriers by a mean of 0.02 eV (1% of their mean size). VASP's r²SCAN, on the same structures, differed from 23 barriers by a mean of 0.005 eV (0.5% of their mean size). The test of a top's order left 13 voids' barriers unchanged, 12 of them in metallic glasses. Three more, in trial cells of nitrides, gave no comparison, as the repeat found a lower start. No larger cell was tried.", "the_host": {"cells": "3 periodic cells with no surface, chosen from four or five for a low energy and no strong Bragg peak, though so small a cell can be partly ordered or demixed. Learned potentials quenched them from the melt (NEP89, under 1 GPa, at about 4 and 60 K/ps). The learned PET-MAD-S 1.6 annealed each briefly and kept whichever of 770 or more local disturbances, swaps of unlike atoms among them, lowered it, and r²SCAN relaxed it to about zero stress. Such a glass can still settle further, and a deposited film can be more porous, less pure or crystalline.", "atoms_in_a_cell": {"Si": 25, "Ta": 75}, "in_r²SCAN_without_spin": {"density_g_cm3": 13.92, "one_cell's_rough_bulk_modulus_GPa": 210, "states_at_the_Fermi_level_per_eV_and_atom": 0.59, "mean_Bader_charges_e": {"Si": -1.31, "Ta": 0.44}}}, "over_the_hops": {"on_Ta_sites": {"substitution_energy_eV": {"count": 4, "mean": {"r²SCAN": 1.02, "PBEsol": 0.9, "RPBE": 0.95}, "r²SCAN's_range": [-0.07, 2.02], "r²SCAN's_standard_error": 0.45, "methods'_agreement_beyond_0.05_eV": {"on_each_member's_sign": {"agree": 3, "disagree": 0, "too_close_to_tell": 1}, "on_each_pair's_order": {"agree": 6, "disagree": 0}}}, "binding_to_the_vacancy_eV": {"count": 3, "mean": {"r²SCAN": 0.0, "PBEsol": -0.12, "RPBE": -0.02}, "r²SCAN's_range": [-0.32, 0.53], "r²SCAN's_standard_error": 0.27, "methods'_agreement_beyond_0.05_eV": {"on_each_member's_sign": {"agree": 3, "disagree": 0}, "on_each_pair's_order": {"agree": 3, "disagree": 0}}}, "barrier_eV": {"count": 3, "mean": {"r²SCAN": 1.08, "PBEsol": 0.97, "RPBE": 0.96}, "r²SCAN's_range": [1.0, 1.21], "r²SCAN's_standard_error": 0.07, "methods'_agreement_beyond_0.05_eV": {"on_each_member's_sign": {"agree": 3, "disagree": 0}, "on_each_pair's_order": {"agree": 2, "disagree": 0, "too_close_to_tell": 1}}}, "activation_over_the_host's_own_atom_eV": {"count": 3, "mean": {"r²SCAN": 0.64, "PBEsol": 0.73, "RPBE": 0.56}, "r²SCAN's_range": [0.05, 1.34], "r²SCAN's_standard_error": 0.38, "methods'_agreement_beyond_0.05_eV": {"on_each_member's_sign": {"agree": 2, "disagree": 1}, "on_each_pair's_order": {"agree": 3, "disagree": 0}}}}}, "hops": [{"hop": 1, "cell": 1, "between_sites_of": "Ta", "doubts": ["Some of these results are doubtful; see the notes after them."], "barrier_eV": {"r²SCAN": 1.21, "PBEsol": 1.13, "RPBE": 1.11}, "end_over_start_eV": {"r²SCAN": 0.41, "PBEsol": 0.36, "RPBE": 0.38}, "substitution_energy_eV": {"r²SCAN": 0.7, "PBEsol": 0.58, "RPBE": 0.68}, "binding_to_the_vacancy_eV": {"r²SCAN": -0.21, "PBEsol": -0.34, "RPBE": -0.23}, "activation_over_the_host's_own_atom_eV": {"r²SCAN": 1.34, "PBEsol": 1.45, "RPBE": 1.27}, "barrier_of_the_host's_own_atom_eV": {"r²SCAN": 0.08, "PBEsol": 0.02, "RPBE": 0.08}, "vacancy's_formation_energy_with_no_guest_eV": {"r²SCAN": 2.82, "PBEsol": 2.83, "RPBE": 2.61}, "log10_of_the_hop's_rate_per_s": {"100 °C": {"r²SCAN": -3.5, "PBEsol": -2.4, "RPBE": -2.1, "spread": 1.4}, "400 °C": {"r²SCAN": 4.1, "PBEsol": 4.7, "RPBE": 4.8, "spread": 0.7}}, "in_r²SCAN": {"with_no_vacancy": {"distance_from_the_site_Å": 0.9, "neighbours": {"Ta": {"count": 6, "shortest_Å": 2.36, "mean_Å": 2.46}}, "charge_e": -1.23, "volume_Å³": 12.9, "moment_μB": 0.0}, "at_the_start": {"neighbours": {"Si": {"count": 1, "shortest_Å": 2.23, "mean_Å": 2.23}, "Ta": {"count": 5, "shortest_Å": 2.42, "mean_Å": 2.49}}, "charge_e": -1.24, "volume_Å³": 14.4, "moment_μB": 0.0, "atoms_near": "Si -1.67 1.48 -0.05; Ta 2.38 0.32 0.28; Ta 0.26 1.38 1.98; Ta 0.57 1.99 -1.32; Ta -1.94 -0.51 1.50; Ta 1.13 -0.57 -2.31; Ta -1.81 0.10 -2.63; Si -0.90 -2.33 -2.04; Ta -1.20 -2.94 0.60; Ta 0.71 -2.02 2.57"}, "at_the_top": {"neighbours": {"Ta": {"count": 5, "shortest_Å": 2.29, "mean_Å": 2.58}}, "charge_e": -0.95, "volume_Å³": 14.9, "moment_μB": 0.0, "atoms_near": "Ta 1.03 2.03 0.23; Ta -0.55 -0.29 2.29; Si 2.12 -0.11 -1.29; Ta -0.14 1.12 -2.45; Ta -2.39 -1.21 0.40; Ta 2.52 -0.06 1.31; Si 1.26 -2.12 1.93; Si -2.14 -0.66 -2.21; Si 1.05 1.68 2.88; Ta 2.27 -2.70 -0.49"}, "moving_most_across_the_top": "the guest", "at_the_end": {"neighbours": {"Si": {"count": 1, "shortest_Å": 2.07, "mean_Å": 2.07}, "Ta": {"count": 6, "shortest_Å": 2.3, "mean_Å": 2.57}}, "charge_e": -1.4, "volume_Å³": 14.3, "moment_μB": 0.0}, "jump_Å": 3.34, "neighbours_left_behind": 5, "other_atoms_that_moved_over_1_Å": [], "band": [[0.0, 0.0], [0.6, 0.22], [1.0, 0.39], [1.6, 0.77], [2.1, 1.25], [3.0, 0.81], [3.3, 0.44]], "other_bands'_tops_eV": ["1.25"], "moved_with_spin": false, "rise_in_the_cell's_pressure_from_start_to_top_GPa": -0.05, "estimated_change_at_a_relaxed_volume_eV": {"barrier": 0.0}}, "notes_on_the_results": {"doubts": ["At the end, the guest lies over 1 Å from its place in the hop of the host's own atom."]}}, {"hop": 2, "cell": 1, "between_sites_of": "Ta", "no_barrier": "Beside this guest, a host atom (Si) moved into the vacancy, so the guest doesn't make this hop.", "left_the_site": "With no vacancy beside it, the guest slid 1.3 Å off the site.", "no_binding": "The vacancy didn't stay open beside this guest.", "substitution_energy_eV": {"r²SCAN": 2.02, "PBEsol": 1.94, "RPBE": 1.8}, "barrier_of_the_host's_own_atom_eV": {"r²SCAN": 0.61, "PBEsol": 0.51, "RPBE": 0.55}, "vacancy's_formation_energy_with_no_guest_eV": {"r²SCAN": 3.33, "PBEsol": 3.31, "RPBE": 3.03}, "in_r²SCAN": {"with_no_vacancy": {"distance_from_the_site_Å": 1.3, "neighbours": {"Si": {"count": 1, "shortest_Å": 2.01, "mean_Å": 2.01}, "Ta": {"count": 5, "shortest_Å": 2.27, "mean_Å": 2.42}}, "charge_e": -1.52, "volume_Å³": 13.8, "moment_μB": 0.0}, "at_the_start": {"neighbours": {"Si": {"count": 1, "shortest_Å": 2.36, "mean_Å": 2.36}, "Ta": {"count": 5, "shortest_Å": 2.24, "mean_Å": 2.32}}, "charge_e": -1.38, "volume_Å³": 12.3, "moment_μB": 0.0, "atoms_near": "Ta 1.28 -0.89 -1.61; Ta -1.58 0.26 1.58; Ta 1.17 -1.22 1.52; Ta -1.61 0.00 -1.62; Si 2.11 0.99 0.38; Ta -0.79 -2.41 -0.18; Si -1.68 2.24 -0.25; Ta 0.06 3.10 1.31; Ta 1.01 1.27 3.16"}}}, {"hop": 3, "cell": 2, "between_sites_of": "Ta", "doubts": ["Some of these results are doubtful; see the notes after them."], "barrier_eV": {"r²SCAN": 1.0, "PBEsol": 0.87, "RPBE": 0.87}, "end_over_start_eV": {"r²SCAN": -0.74, "PBEsol": -0.94, "RPBE": -0.76}, "substitution_energy_eV": {"r²SCAN": -0.07, "PBEsol": -0.14, "RPBE": -0.02}, "binding_to_the_vacancy_eV": {"r²SCAN": 0.53, "PBEsol": 0.45, "RPBE": 0.54}, "activation_over_the_host's_own_atom_eV": {"r²SCAN": 0.05, "PBEsol": 0.1, "RPBE": -0.08}, "barrier_of_the_host's_own_atom_eV": {"r²SCAN": 0.41, "PBEsol": 0.32, "RPBE": 0.41}, "vacancy's_formation_energy_with_no_guest_eV": {"r²SCAN": 3.22, "PBEsol": 3.25, "RPBE": 3.02}, "log10_of_the_hop's_rate_per_s": {"100 °C": {"r²SCAN": -0.6, "PBEsol": 1.1, "RPBE": 1.2, "spread": 1.8}, "400 °C": {"r²SCAN": 5.7, "PBEsol": 6.6, "RPBE": 6.6, "spread": 0.9}}, "in_r²SCAN": {"with_no_vacancy": {"distance_from_the_site_Å": 0.7, "neighbours": {"Si": {"count": 1, "shortest_Å": 2.18, "mean_Å": 2.18}, "Ta": {"count": 7, "shortest_Å": 2.38, "mean_Å": 2.57}}, "charge_e": -1.39, "volume_Å³": 12.9, "moment_μB": 0.0}, "at_the_start": {"neighbours": {"Si": {"count": 1, "shortest_Å": 2.1, "mean_Å": 2.1}, "Ta": {"count": 7, "shortest_Å": 2.36, "mean_Å": 2.54}}, "charge_e": -1.58, "volume_Å³": 13.8, "moment_μB": 0.0, "atoms_near": "Si -0.45 -0.55 -1.98; Ta 1.64 0.96 1.39; Ta -0.89 -0.24 2.22; Ta -2.41 -0.23 -0.33; Ta -0.85 -2.39 0.10; Ta -0.75 2.09 -1.30; Ta 2.12 -1.66 0.30; Ta 1.90 0.31 -1.95; Ta 1.08 -2.64 -2.06"}, "at_the_top": {"neighbours": {"Ta": {"count": 5, "shortest_Å": 2.3, "mean_Å": 2.57}}, "charge_e": -1.05, "volume_Å³": 15.1, "moment_μB": 0.0, "atoms_near": "Ta 1.60 -1.23 1.10; Ta -0.90 0.33 -2.13; Ta 2.11 0.71 -0.84; Ta 1.09 1.85 1.92; Ta -1.00 -2.07 1.86; Ta 0.23 2.84 -0.95; Ta -2.28 -1.94 -0.79; Si 0.37 -0.39 3.15; Si -2.32 2.20 -0.54; Si -0.37 -2.36 -2.43; Ta -1.90 0.72 2.91"}, "moving_most_across_the_top": "the guest", "at_the_end": {"neighbours": {"Si": {"count": 1, "shortest_Å": 2.35, "mean_Å": 2.35}, "Ta": {"count": 5, "shortest_Å": 2.34, "mean_Å": 2.4}}, "charge_e": -1.34, "volume_Å³": 13.6, "moment_μB": 0.0}, "jump_Å": 3.03, "neighbours_left_behind": 6, "other_atoms_that_moved_over_1_Å": ["Ta 1.5", "Si 1.2"], "band": [[0.0, 0.0], [0.4, 0.32], [1.0, 0.66], [1.9, 0.96], [3.0, 0.39], [3.1, -0.39], [3.0, -0.85]], "other_bands'_tops_eV": ["0.96"], "moved_with_spin": false, "rise_in_the_cell's_pressure_from_start_to_top_GPa": 0.04, "estimated_change_at_a_relaxed_volume_eV": {"barrier": 0.01}}, "notes_on_the_results": {"doubts": ["At the end, the guest lies over 1 Å from its place in the hop of the host's own atom."]}}, {"hop": 4, "cell": 3, "between_sites_of": "Ta", "doubts": ["At the start, the guest lies over 1 Å from its place in the hop of the host's own atom."], "barrier_eV": {"r²SCAN": 1.04, "PBEsol": 0.91, "RPBE": 0.91}, "end_over_start_eV": {"r²SCAN": -0.38, "PBEsol": -0.41, "RPBE": -0.4}, "substitution_energy_eV": {"r²SCAN": 1.43, "PBEsol": 1.22, "RPBE": 1.33}, "binding_to_the_vacancy_eV": {"r²SCAN": -0.32, "PBEsol": -0.49, "RPBE": -0.37}, "activation_over_the_host's_own_atom_eV": {"r²SCAN": 0.53, "PBEsol": 0.64, "RPBE": 0.5}, "barrier_of_the_host's_own_atom_eV": {"r²SCAN": 0.83, "PBEsol": 0.76, "RPBE": 0.78}, "vacancy's_formation_energy_with_no_guest_eV": {"r²SCAN": 1.88, "PBEsol": 1.84, "RPBE": 1.73}, "log10_of_the_hop's_rate_per_s": {"100 °C": {"r²SCAN": -1.2, "PBEsol": 0.6, "RPBE": 0.6, "spread": 1.8}, "400 °C": {"r²SCAN": 5.4, "PBEsol": 6.3, "RPBE": 6.3, "spread": 0.9}}, "in_r²SCAN": {"with_no_vacancy": {"distance_from_the_site_Å": 0.9, "neighbours": {"Si": {"count": 1, "shortest_Å": 2.26, "mean_Å": 2.26}, "Ta": {"count": 5, "shortest_Å": 2.38, "mean_Å": 2.47}}, "charge_e": -1.16, "volume_Å³": 12.1, "moment_μB": 0.0}, "at_the_start": {"neighbours": {"Si": {"count": 2, "shortest_Å": 2.05, "mean_Å": 2.07}, "Ta": {"count": 5, "shortest_Å": 2.36, "mean_Å": 2.6}}, "charge_e": -1.57, "volume_Å³": 14.2, "moment_μB": 0.0, "atoms_near": "Si 0.14 1.92 -0.71; Si 0.27 -1.60 -1.32; Ta -2.23 -0.49 -0.62; Ta -1.15 1.42 1.69; Ta 2.25 0.28 -1.17; Ta 1.64 1.53 1.36; Ta -0.64 0.50 -2.84; Ta -1.89 -1.40 1.94; Si 0.54 -1.45 3.00; Si 3.38 -0.56 0.99"}, "at_the_top": {"neighbours": {"Si": {"count": 2, "shortest_Å": 2.14, "mean_Å": 2.16}, "Ta": {"count": 4, "shortest_Å": 2.31, "mean_Å": 2.62}}, "charge_e": -1.18, "volume_Å³": 14.0, "moment_μB": 0.0, "atoms_near": "Si 0.38 -0.29 -2.09; Si 0.70 -0.31 2.04; Ta -1.87 -0.30 1.32; Ta -1.89 0.65 -1.25; Ta 2.43 -1.26 -0.91; Ta -0.98 2.52 1.13; Si 0.27 2.77 -1.23; Ta -1.45 -2.22 -1.58; Ta 1.85 2.72 0.79; Ta 2.55 1.47 -1.87"}, "moving_most_across_the_top": "the guest", "at_the_end": {"neighbours": {"Si": {"count": 1, "shortest_Å": 2.18, "mean_Å": 2.18}, "Ta": {"count": 7, "shortest_Å": 2.3, "mean_Å": 2.6}}, "charge_e": -1.34, "volume_Å³": 13.3, "moment_μB": 0.0}, "jump_Å": 3.31, "neighbours_left_behind": 7, "other_atoms_that_moved_over_1_Å": ["Ta 1.1"], "band": [[0.0, 0.0], [0.5, 0.08], [0.9, 0.6], [1.3, 0.96], [1.9, 0.74], [2.3, 0.48], [2.9, -0.11], [3.3, -0.44]], "other_bands'_tops_eV": ["0.97"], "moved_with_spin": false, "rise_in_the_cell's_pressure_from_start_to_top_GPa": -0.29, "estimated_change_at_a_relaxed_volume_eV": {"barrier": -0.03}}, "notes_on_the_results": {"doubts": ["At the end, a host atom lies over 1 Å from its place in the hop of the host's own atom."]}}], "run_times": ["r²SCAN relaxations and elastic bands in our DFT code, for a hop into a vacancy, 3 runs (99 atoms): 36 to 43 s each on one H200.", "searches for lower electronic states, and single points in r²SCAN, PBEsol and RPBE, in our DFT code, 6 runs (99 to 100 atoms): 44 to 132 s each on one H200.", "a search for paths on the learned potential PET-MAD-S 1.6, 4 runs (99 atoms): 531 to 829 s each on 4 vCPUs (AMD EPYC, Intel Xeon).", "r²SCAN relaxations and elastic bands in our DFT code, for a hop into a vacancy, 5 runs (99 atoms): 42 to 165 s each on one H100.", "searches for lower electronic states, and single points in r²SCAN, PBEsol and RPBE, in our DFT code, 9 runs (99 to 100 atoms): 50 to 137 s each on one H100.", "r²SCAN relaxations in our DFT code, of a guest on the host's site, 4 runs (100 atoms): 218 to 486 s each on 8 vCPUs (AMD EPYC, Intel Xeon).", "r²SCAN relaxation of an element's crystal in our DFT code, 2 runs (1 to 12 atoms): 8 to 11 s each on 8 vCPUs (AMD EPYC).", "PBEsol relaxation of an element's crystal in our DFT code, 2 runs (1 to 12 atoms): 7 to 8 s each on 8 vCPUs (AMD EPYC).", "RPBE relaxation of an element's crystal in our DFT code, 2 runs (1 to 12 atoms): 7 to 9 s each on 8 vCPUs (AMD EPYC)."]}